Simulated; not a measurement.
{"fragment": "AlBrCl3", "formula": "AlBrCl3", "face": "γ-TiAl(110)", "about": "Part of a network of reactions for the thermal atomic layer deposition of TiAl on itself. The slab was cut from the crystal at rev-vdW-DF2's lattice (a = 2.808, c = 4.064 Å), and is 8.4 Å thick, with its lowest 57% of atoms held and Al outermost. Its indices are those of the usual four-atom cell, whose a is √2 times that one. In rev-vdW-DF2 it had the lowest surface energy, by only 1 to 3%, of 8 endings of 5 low-index faces that aren't polar, each in its smallest cell, at chemical potentials midway between those of the film's equilibria with its two neighbouring solids. In rev-vdW-DF2's tests of this slab with Cl, CO and an adatom, a finer k-mesh than the energies' moved an energy of adsorption by up to 0.02 eV (1.3%), a wider cell (where the site was the same) by 0.02 eV (1.4%), and more held layers by 0.09 eV (6.0%), where the percentages are of those energies' mean size. The film is taken to be this form of the crystal, though it may grow in another, or be amorphous. The clean slab has no moment in rev-vdW-DF2, but r²SCAN+rVV10 has a magnetic state that is 5 meV an atom lower, which isn't used.", "method": "Plane-wave PAW DFT. rev-vdW-DF2 made the structures and vibrations, from starts that learned potentials proposed, and r²SCAN+rVV10, optB88-vdW and RPBE are single points on those structures. optB88-vdW is close kin to rev-vdW-DF2, so their agreement shows little, and RPBE has no dispersion, so it binds large fragments too weakly. A star marks what is adsorbed. Each fragment is alone in its cell on a clean face, where a film that grows is crowded and rough. Energies are electronic, with no zero-point energy unless they say so. The slab is Al48Ti36, with its lowest 48 atoms held, in a cell of 1.37 nm² by 27.5 Å, with a dipole correction. Its k-mesh is 2×2 shifted for structures and 3×3 for energies, which are extrapolated from a Gaussian smearing of 0.2 eV. Each energy had a search for lower electronic states. rev-vdW-DF2's also tested for a magnet, and the other methods have spin only where it found one. Free molecules and solids were relaxed in rev-vdW-DF2 too, in cells and meshes of their own, and each method has one cutoff for them and the slab. Atoms count as bonded within 1.22 times the sum of their covalent radii plus 0.1 Å, and hollows of different stacking aren't told apart. Wavenumbers are with the slab held still, so by the reduced mass the stretch of a bond to one of its atoms is too low, by up to about half where that atom is much the lighter.", "search": "The learned potential PET-MAD relaxed 112 starts, which were made by docking it at random sites. It then tried 96 changes to the lowest. Another learned potential relaxed 144 more starts. DFT relaxed 5 of the proposed structures.", "known_errors": ["Against 9 binding energies of H, O and small molecules on Ru, Rh and Ir, derived from measurements, the mean absolute error was 0.33 eV (29% of the mean size) in rev-vdW-DF2, 0.49 (43%) in r²SCAN+rVV10, 0.33 (29%) in optB88-vdW and 0.29 (25%) in RPBE. In rev-vdW-DF2, all of them were too strong. RPBE's error is mostly that of NH₃ and two alkanes, which it binds too weakly or not at all. In rev-vdW-DF2, 7 differences between them of over 0.2 eV (0.61 on average) were 25% off, and 100% had the right sign. So rev-vdW-DF2 missed our pass mark (0.2 eV and 25%, with differences under 50% off and 85% right in sign). Trends between faces are barely tested. No measured case had a halogen, a precursor or a large ligand, or was on Mo or a compound.", "In all 26 whole reactions that were checked against tabulated enthalpies (of metal halides, carbonyls and RuO₄), all four methods put the way from the gaseous precursor to the film too far uphill, by a mean 1.6 to 1.9 eV a molecule (47% to 57% of the mean size). Their spread doesn't show this error, and how it's shared among the steps is unknown.", "A random 75 early fragments were searched again, about three times as hard and from another seed. In rev-vdW-DF2 that found a state over 0.1 eV lower (3% of a mean formation energy) in 6 of them, by at most 0.8 eV. The larger ones among them had had about 50 to 65 starts on PET-MAD, where later ones have 112."], "first_starts_that_became_something_else_on_PET-MAD": {"AlBrCl2* + Cl*": 37, "AlCl3* + Br*": 31, "AlCl2* + Br* + Cl*": 4, "AlBrCl* + 2 Cl*": 3}, "formation_energy_eV": {"reaction": "Al(solid) + HBr(g) + 3 HCl(g) → AlBrCl3* + 2 H2(g)", "rev-vdW-DF2": -6.1, "r²SCAN+rVV10": -6.37, "optB88-vdW": -6.44, "RPBE": -4.8, "range": "1.64 eV, 28% of their mean size (0.34 eV without RPBE)", "signs": "agree"}, "in_rev-vdW-DF2": {"bonded": "Al to 4 Al and 1 Ti; Br to 1 Al; Cl to 1 Al (×3)", "bonds_to_the_slab_Å": {"Al1–Ti(s)": [2.79], "Al1–Al(s)": [2.9, 2.91, 2.91, 2.92], "Br2–Al(s)": [2.52], "Cl3–Al(s)": [2.34], "Cl4–Al(s)": [2.34], "Cl5–Al(s)": [2.36]}, "own_bonds_Å": {"Al1–Br2": 2.63, "Al1–Cl3": 2.45, "Al1–Cl4": 2.44, "Al1–Cl5": 2.42}, "bader_charge_e": -2.04, "bader_charges_e": {"Al1": 1.31, "Br2": -0.78, "Cl3": -0.86, "Cl4": -0.86, "Cl5": -0.86}, "work_function_eV": {"clean": 4.29, "with_it": 4.88}, "d_band_centre_of_the_bonded_atoms_when_clean_eV": 1.13, "largest_move_of_a_slab_atom_Å": 0.16, "poses_and_their_eV_above_it_on_the_structures_mesh": [["Al to 4 Al and 1 Ti; Br to 1 Al; Cl to 1 Al (×3)", 0.0], ["Br to 1 Al; Cl to 1 Al (×2)", 0.24], ["Br to 1 Al; Cl to 1 Al (×2)", 0.26]], "structure_Å": "Al1 0.00 0.00 1.61; Br2 -1.73 -1.71 2.63; Cl3 1.66 -1.60 2.45; Cl4 -1.65 1.59 2.45; Cl5 1.62 1.58 2.46; Ti(s) -0.01 -0.01 -1.18; Al(s) -2.08 -1.45 0.15; Al(s) 2.06 -1.45 0.15; Al(s) -2.07 1.44 0.15; Al(s) 2.05 1.44 0.15"}, "run_times": ["a search for a fragment's poses with the learned potential PET-MAD (89 atoms): 494 s on 16 vCPUs (AMD EPYC).", "relaxations with a learned potential, and not DFT (89 atoms): 20 s on one shared H100.", "rev-vdW-DF2 relaxation of a slab, 6 runs (84 to 89 atoms): 24 to 215 s each on 16 vCPUs (AMD EPYC).", "rev-vdW-DF2 single point on a slab, with a search for lower electronic states, 3 runs (84 to 89 atoms): 22 to 315 s each on 16 vCPUs (AMD EPYC).", "r²SCAN+rVV10 single point on a slab, with a search for lower electronic states, 2 runs (84 to 89 atoms): 122 to 123 s each on 16 vCPUs (AMD EPYC).", "optB88-vdW single point on a slab, with a search for lower electronic states, 2 runs (84 to 89 atoms): 37 to 93 s each on 16 vCPUs (AMD EPYC).", "RPBE single point on a slab, with a search for lower electronic states, 2 runs (84 to 89 atoms): 27 to 155 s each on 16 vCPUs (AMD EPYC, Intel Xeon).", "rev-vdW-DF2 force constants of an adsorbate by finite differences in the DFT code (89 atoms): 549 s on 16 vCPUs (Intel Xeon)."]}